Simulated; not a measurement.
{"formula": "ZnB9N", "space_group": "R-3m", "property": "orbital make-up of the electronic states", "method": {"name": "r²SCAN, with Löwdin's projections of the states", "program": "our DFT code", "known_error": "In our tests on 61 crystals, our DFT code and VASP agreed within 0.05 eV on a centre and 1 point on a share nine times in ten, but another choice of orbitals often changes a share by 10 to 60% of itself, and typically moves a centre by 0.1 eV, or by 0.3 for an early metal's d and 0.7 for a metal's p."}, "notes": ["Our DFT code projects the states on free atoms' orbitals, made orthogonal by Löwdin's method, and our own script averages over energy, so counts and shares are approximate.", "A shell's centre is the mean energy of the middle 80% of its filled states, over all its element's atoms, and its marks are the means around their 10% and 90% points. Its count includes its share of the bonds, so a formally empty shell has one too.", "What a shell has below the lowest energy that is counted, as in the 2s bands of N, O and F, is left out, so its count can be short.", "In our tests against measurement (in arXiv:1505.05245 and arXiv:2007.11150), r²SCAN put the d states of Zn and Cd 1.6 to 3.2 eV too high.", "Energies are from the valence-band top, and states are counted down to −12 eV, or −17 for Zn 3d. A shell may have gaps between its marks, so its centre is a mean and needn't be a level. Weight in a distant band can pull a mark far out, and the centre too.", "The shares of the highest filled and the lowest empty state are means over any states that are degenerate with them. Those within 0.3 eV can differ, since a flatter band nearby can outweigh that state."], "caution": "Some of these results are doubtful; see the notes after them.", "values": {"filled_shells": {"Zn 3d": {"electrons_per_atom": 10.0, "centre_eV": -7.45, "lower_mark_eV": -8.0, "upper_mark_eV": -6.5}, "B 2p": {"electrons_per_atom": 2.2, "centre_eV": -4.71, "lower_mark_eV": -9.5, "upper_mark_eV": -1.5}, "N 2p": {"electrons_per_atom": 4.2, "centre_eV": -5.57, "lower_mark_eV": -8.9, "upper_mark_eV": -1.9}}, "shares_within_0.3_eV_of_the_valence_band_top_percent": {"B 2p": 76, "N 2p": 18, "Zn 3d": 2, "the rest": 4}, "shares_within_0.3_eV_of_the_conduction_band_bottom_percent": {"B 2p": 35, "N 2p": 6, "the rest": 59}, "shares_of_the_highest_filled_state_percent": {"B 2p": 75, "N 2p": 19, "Zn 3d": 2, "the rest": 4}, "shares_of_the_lowest_empty_state_percent": {"B 2p": 32, "N 2p": 6, "the rest": 62}}, "structure": {"cell": {"a": 5.459, "c": 19.951}, "sites": [["Zn", "6c", 0, 0, 0.1938], ["B", "18h", 0.1077, 0.8923, 0.536], ["B", "18h", 0.1085, 0.8915, 0.067], ["B", "18h", 0.1564, 0.8436, 0.6834], ["N", "6c", 0, 0, 0.2972]], "relaxed_in": "r²SCAN", "starting_structure": "a guess, made by putting other elements into another crystal's structure, and relaxing or resizing it with learned potentials"}, "ground_state": {"method": "r²SCAN", "program": "our DFT code", "energy_above_hull_meV_per_atom": 1, "magnetic_order": "none"}, "notes_on_the_results": {"notes": ["The rest of the states lies in shells that aren't named, such as most elements' outer s, or in no orbital, as between the atoms. At the conduction-band bottom it is so large that the named shells are a poor description. Most metals' empty p shells aren't projected on, so their neighbours' counts and shares take in part of that weight.", "The remaining notes are on the crystal's structure and ground state.", "At its size, the gap in r²SCAN is typically 20 to 40% too narrow, by our tests, and can be under half the real one."]}, "run_times": {"this_property": ["Our DFT code, r²SCAN single point with density of states (22 atoms, 6×6×6 k-mesh, 12×12×12 k-mesh for the density of states): 14 s on 16 vCPUs (AMD EPYC)."]}}